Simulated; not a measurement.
{"formula": "SrAg2Sb2", "space_group": "P4/nmm", "property": "band gap", "method": {"name": "HSE06, without phonons or spin–orbit coupling, but for the values that name the coupling", "program": "dft", "known_error": "In our tests HSE06 closed several narrow gaps, of up to 0.3 eV, and an optical one of 0.75 eV. A zero can also be false where the real crystal has a lower symmetry."}, "values": {"band_gap_eV": 0.0, "band_gap_with_spin_orbit_eV": 0.0}, "structure": {"origin_choice": 2, "cell": {"a": 4.647, "c": 11.916}, "sites": [["Sr", "2c", 0.25, 0.25, 0.2371], ["Ag", "2a", 0.75, 0.25, 0], ["Ag", "2c", 0.25, 0.25, 0.6399], ["Sb", "2b", 0.75, 0.25, 0.5], ["Sb", "2c", 0.25, 0.25, 0.8638]], "relaxed_in": "r²SCAN+rVV10", "starting_structure": "a calculated one from the Open Quantum Materials Database"}, "ground_state": {"method": "r²SCAN+rVV10", "program": "dft", "energy_above_hull_meV_per_atom": 31, "band_gap_eV": 0.0, "band_gap_with_spin_orbit_eV": 0.0, "magnetic_order": "none"}, "notes_on_the_results": {"notes": ["When HSE06 is made self-consistent with spin–orbit coupling, there is still no gap.", "The remaining notes are on the crystal's structure and ground state.", "The crystal's relaxation began in space group P2_1/m with 10 atoms in the primitive cell, and ended within 0.03 Å of the higher symmetry of space group P4/nmm."]}, "run_times": {"this_property": ["HSE06 single point with band energies (10 atoms, 64 k-points, bands at 7 k-points): 42 s on 16 vCPUs (AMD EPYC).", "r²SCAN+SOC single point with band energies (10 atoms, 100 k-points, with a search for the band edges over many further k-points): 26 s on 16 vCPUs (AMD EPYC).", "HSE06+SOC single point with band energies (10 atoms, 64 k-points, bands at 5 k-points): 3.5 min on 32 vCPUs (Intel Xeon).", "r²SCAN single point (10 atoms, 32 k-points): 8 s on 4 vCPUs (AMD EPYC).", "r²SCAN single point (10 atoms, 336 k-points): 18 s on 16 vCPUs (AMD EPYC).", "r²SCAN single point with band energies (10 atoms, 196 k-points, bands at 254 k-points): 15 s on 16 vCPUs (AMD EPYC).", "Together these used 2.3 vCPU-hours."]}}